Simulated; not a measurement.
{"formula": "Zn2(HPO3)2·5H2O", "space_group": "P-1", "property": "Seebeck coefficient against doping and temperature", "of": {"carriers": "holes"}, "method": {"name": "Boltzmann equation at a constant relaxation time, on HSE06's bands with spin–orbit coupling, as our own script fitted them to its levels and r²SCAN's", "program": "The DFT code and BoltzTraP2 26.3.1", "known_error": "In our only tests with gaps over 1 eV in r²SCAN, on three oxides and TiCoSb, whose gaps reach 2.2 eV, it fell short of all 14 measured coefficients, typically by a third."}, "notes": ["BoltzTraP2 interpolated the bands from 133 k-points that symmetry leaves distinct, and misses further points near the edges by about 2 meV.", "Each mass is that of one parabolic band with as many holes and the same conductivity or Seebeck coefficient.", "The values without an axis are for grains of all orientations side by side. In so low a symmetry the axes are the conductivity's principal ones, which are found anew at each doping and temperature.", "While one sign of carrier conducts, the coefficient depends on how the relaxation time changes with energy, and not on its length. The second set of values has scattering in proportion to the density of states, which in doped crystals missed measurements by more, nearly always falling short, and sometimes had the wrong sign.", "Doping only moves the Fermi level in the static crystal's bands, which is crude at 10²¹ per cm³. Phonon drag and polarons are left out, and whether the crystal can be so doped or so heated isn't calculated.", "The remaining notes are on the crystal's structure and ground state.", "The gap in r²SCAN is typically 20 to 30% too narrow, by our tests."], "caution": "Some of these results are doubtful; see the notes after them.", "structure": {"cell": {"a": 7.474, "b": 7.585, "c": 9.42, "alpha": 88.95, "beta": 89.93, "gamma": 85.75}, "sites": [["Zn", "1a", 0, 0, 0], ["Zn", "1h", 0.5, 0.5, 0.5], ["Zn", "2i", -0.0023, 0.4998, 0.2496], ["H", "2i", 0.0393, 0.0843, 0.2595], ["H", "2i", 0.0301, 0.879, 0.2728], ["H", "2i", 0.2316, 0.1124, 0.4813], ["H", "2i", 0.2397, 0.2333, 0.9475], ["H", "2i", 0.2443, 0.7376, 0.6046], ["H", "2i", 0.3399, 0.0556, 0.9004], ["H", "2i", 0.4036, 0.6623, 0.978], ["H", "2i", 0.4052, 0.398, 0.7613], ["H", "2i", 0.3877, 0.0493, 0.1619], ["H", "2i", 0.387, 0.6015, 0.2489], ["H", "2i", 0.425, 0.8116, 0.658], ["H", "2i", 0.468, 0.9044, 0.2663], ["P", "2i", 0.1375, 0.2794, 0.4864], ["P", "2i", 0.2287, 0.6061, 0.9872], ["O", "2i", 0.0053, 0.7187, 0.6333], ["O", "2i", 0.0535, 0.2892, 0.6344], ["O", "2i", 0.0779, 0.9731, 0.2139], ["O", "2i", 0.094, 0.7562, 0.9479], ["O", "2i", 0.2184, 0.4587, 0.8767], ["O", "2i", 0.2137, 0.5341, 0.1395], ["O", "2i", 0.2586, 0.1076, 0.9733], ["O", "2i", 0.2601, 0.424, 0.4538], ["O", "2i", 0.3741, 0.7319, 0.5915], ["O", "2i", 0.4917, 0.0175, 0.2218], ["O", "2i", 0.4921, 0.6436, 0.2971]], "relaxed_in": "r²SCAN", "starting_structure": "a measured one from the Crystallography Open Database"}, "values": {"net_doping_per_cm3": [1e+18, 1e+19, 1e+20, 1e+21], "seebeck_coefficient_microvolt_per_K": {"300 K": [717, 519, 321, 129], "600 K": [778, 580, 382, 184], "900 K": [812, 614, 416, 218]}, "seebeck_coefficient_with_scattering_by_density_of_states_microvolt_per_K": {"300 K": [672, 474, 278, 108], "600 K": [769, 570, 373, 184], "900 K": [810, 611, 413, 218]}, "seebeck_coefficient_by_axis_microvolt_per_K": {"best conducting": {"300 K": [706, 507, 309, 114], "600 K": [765, 566, 368, 171], "900 K": [798, 600, 401, 204]}, "second": {"300 K": [710, 511, 314, 146], "600 K": [813, 615, 416, 217], "900 K": [840, 642, 443, 244]}, "third": {"300 K": [766, 568, 371, 153], "600 K": [769, 571, 372, 173], "900 K": [806, 608, 410, 212]}}, "conductivity_over_relaxation_time_1e18_per_ohm_m_s": {"300 K": [0.0023, 0.023, 0.22, 1.7], "600 K": [0.0013, 0.013, 0.13, 1.1], "900 K": [0.00099, 0.0099, 0.099, 0.91]}, "conductivity_over_relaxation_time_by_axis_1e18_per_ohm_m_s": {"best conducting": {"300 K": [0.004, 0.04, 0.39, 2.9], "600 K": [0.0021, 0.021, 0.21, 1.8], "900 K": [0.0015, 0.015, 0.15, 1.3]}, "second": {"300 K": [0.0016, 0.016, 0.15, 1.2], "600 K": [0.001, 0.01, 0.1, 0.97], "900 K": [0.0009, 0.009, 0.089, 0.86]}, "third": {"300 K": [0.0012, 0.012, 0.12, 1.1], "600 K": [0.00081, 0.0081, 0.079, 0.68], "900 K": [0.00059, 0.0059, 0.058, 0.52]}}, "fermi_level_below_the_valence_band_top_eV": {"300 K": [-0.17, -0.11, -0.05, 0.02], "600 K": [-0.39, -0.27, -0.15, -0.02], "900 K": [-0.62, -0.44, -0.26, -0.07]}, "conductivity_mass_in_electron_masses": {"300 K": [12, 12, 13, 17], "600 K": [21, 21, 22, 25], "900 K": [28, 28, 29, 31]}, "seebeck_mass_in_electron_masses": {"300 K": [5.7, 5.6, 5.6, 5.0], "600 K": [4.5, 4.5, 4.5, 4.2], "900 K": [3.9, 3.9, 3.9, 3.7]}, "highest_power_factor_over_relaxation_time_1e10_W_per_m_K2_s": {"300 K": 3.4, "600 K": 3.9, "900 K": 4.3}, "doping_at_that_power_factor_per_cm3": {"300 K": 5e+20, "600 K": 9e+20, "900 K": 1e+21}, "seebeck_coefficient_at_that_power_factor_microvolt_per_K": {"300 K": 189, "600 K": 194, "900 K": 218}, "gap_of_these_bands_eV": 7.07}, "ground_state": {"method": "r²SCAN", "program": "dft", "energy_above_hull_meV_per_atom": 10, "magnetic_order": "none"}, "notes_on_the_results": {"notes": ["The holes are so heavy that they may hop rather than move in bands, which the calculation assumes.", "The bands are r²SCAN's, corrected by a fit to HSE06's own levels at 48 k-points. Near the edges the fit misses a point that is left out of it by about 14 meV, on average.", "The bands have a gap of 7.07 eV, against a gap of 5.74 eV in r²SCAN with spin–orbit coupling.", "Within 0.3 eV of their top, the valence bands have maxima at the zone-boundary point k = (0, 0.5, 0.5) (one valley), at the zone-boundary point k = (0, 0, 0.5) (one valley, 0.07 eV lower) and at the zone-boundary point k = (0.5, 0, −0.5) (one valley, 0.19 eV lower). Here k is in the reciprocal axes of the conventional cell. Near the valence band's top the fit misses one of HSE06's own levels by 98 meV, so a valley there may be only the fit's, and the holes' masses and coefficients may be well off. Valleys with a barrier of under 15 meV between them count as one.", "The highest power factor is sought among the dopings of 10¹⁷ to 10²¹ per cm³ that give the coefficient the carriers' own sign, and leave the Fermi level within 0.5 eV of the gap. At 900 K it is still rising at one of those limits."]}, "run_times": {"this_property": ["r²SCAN+SOC single point with band energies, 5 runs (54 atoms, 3×3×3 k-mesh): from 32 s (bands at 6 k-points) to 84 s (bands at 49 k-points) on 16 vCPUs (Intel Xeon), summing to 5.4 min.", "Gaussian-process model of a hybrid's correction to the bands, 4 runs: 1 to 2 s each on 4 vCPUs (AMD EPYC), summing to 6 s.", "HSE06+SOC single point with band energies, 7 runs (54 atoms, 8 k-points, bands at 6 k-points, light settings): 89 s to 4.9 min each on 32 vCPUs (Intel Xeon), summing to 17 min.", "BoltzTraP2, band interpolation and Boltzmann transport (54 atoms, 20 bands, 133 irreducible k-points): 4 s on 4 vCPUs (AMD EPYC).", "BoltzTraP2, band interpolation and search for valleys (54 atoms, 20 bands, 133 irreducible k-points): 2 s on 4 vCPUs (AMD EPYC).", "Together these used 11 vCPU-hours."]}}